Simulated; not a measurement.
{"formula": "TaPd2Au", "space_group": "Pmmm", "property": "orbital make-up of the electronic states", "method": {"name": "r²SCAN, with Löwdin's projections of the states", "program": "our DFT code", "known_error": "In our tests on 61 crystals, our DFT code and VASP agreed within 0.05 eV on a centre and 1 point on a share nine times in ten, but another choice of orbitals often changes a share by 10 to 60% of itself, and typically moves a centre by 0.1 eV, or by 0.3 for an early metal's d and 0.7 for a metal's p."}, "notes": ["Our DFT code projects the states on free atoms' orbitals, made orthogonal by Löwdin's method, and our own script averages over energy, so counts and shares are approximate.", "A shell's centre is the mean energy of the middle 80% of its filled states, over all its element's atoms, and its marks are the means around their 10% and 90% points. Its count includes its share of the bonds, so a formally empty shell has one too.", "Energies are from the Fermi level, and states are counted down to −12 eV, or −17 for Ta 5d. A shell may have gaps between its marks, so its centre is a mean and needn't be a level. Weight in a distant band can pull a mark far out, and the centre too.", "Densities of states are of both spins, and are converged to about 5%, except beside narrow peaks and in dips. Those at the Fermi level are averaged over about 0.1 eV, so beside a steep edge they take in its tail.", "The rest of the states lies in shells that aren't named, such as most elements' outer s, or in no orbital, as between the atoms. Most metals' empty p shells aren't projected on, so their neighbours' counts and shares take in part of that weight.", "These states are calculated without spin–orbit coupling, which would split Au 5d and Ta 5d."], "structure": {"cell": {"a": 2.883, "b": 3.892, "c": 5.706}, "sites": [["Ta", "1a", 0, 0, 0], ["Pd", "2t", 0.5, 0.5, 0.2421], ["Au", "1c", 0, 0, 0.5]], "relaxed_in": "r²SCAN", "starting_structure": "a calculated one from the Alexandria database"}, "values": {"filled_shells": {"Ta 5d": {"electrons_per_atom": 3.8, "centre_eV": -2.95, "lower_mark_eV": -6.0, "upper_mark_eV": -0.4}, "Pd 4d": {"electrons_per_atom": 9.2, "centre_eV": -3.64, "lower_mark_eV": -5.8, "upper_mark_eV": -1.9}, "Au 5d": {"electrons_per_atom": 9.6, "centre_eV": -4.95, "lower_mark_eV": -6.5, "upper_mark_eV": -2.5}}, "states_at_the_fermi_level_per_eV_per_atom": 0.53, "mean_states_per_eV_per_atom_in_ranges_from_the_fermi_level": {"−1.5 to 0 eV": 0.51, "−0.3 to 0 eV": 0.49, "0 to 0.3 eV": 0.64, "0 to 1.5 eV": 0.61}, "shares_at_the_fermi_level_percent": {"Ta 5d": 53, "Pd 4d": 21, "Au 5d": 5, "the rest": 21}, "states_at_the_fermi_level_per_eV_per_atom_of_its_element": {"Ta 5d": 1.12, "Pd 4d": 0.23, "Au 5d": 0.099}}, "ground_state": {"method": "r²SCAN", "program": "our DFT code", "energy_above_hull_meV_per_atom": 78, "magnetic_order": "none"}, "repeats": [{"of": "the analysis of the shells", "report": ["Our own script projected VASP's r²SCAN states of our DFT code's structure on free atoms' orbitals, made orthogonal by Löwdin's method, so counts and shares are approximate.", "Filled states per atom, of the shells that this analysis covers, with their centre, and in brackets their mean energies around the 10% and the 90% mark: Ta 5d, 3.8 electrons at −2.96 eV (−5.96 to −0.39); Pd 4d, 9.2 electrons at −3.63 eV (−5.79 to −1.87); Au 5d, 9.7 electrons at −4.98 eV (−6.46 to −2.49).", "Energies are from the Fermi level, and states are counted down to −12 eV, or −17 for Ta 5d. A shell may have gaps between its marks, and a little weight in a distant band can pull either one far out."]}, {"of": "the analysis of the Fermi level", "report": ["Our own script projected VASP's r²SCAN states of our DFT code's structure on free atoms' orbitals, made orthogonal by Löwdin's method, so counts and shares are approximate.", "States at the Fermi level, per eV and per atom of each element: Ta 5d 1.137, Pd 4d 0.230 and Au 5d 0.098. So the states there are 53% Ta 5d, 22% Pd 4d, 5% Au 5d and 21% in other orbitals.", "All the states, of both spins, per eV and atom: 0.535 at the Fermi level. Below it they average 0.488 over 0.3 eV and 0.506 over 1.5 eV, and above it 0.642 and 0.616.", "Within 1.5 eV of the Fermi level, and averaged over about 0.1 eV, that density is highest (0.82) at +0.35 eV. It is lowest (0.42) at +1.10 eV."]}], "notes_on_the_results": {"notes": ["Within 1.5 eV of the Fermi level the density of states, per eV and atom and averaged over about 0.1 eV, is highest (0.82) at +0.35 eV. Within 1.5 eV of the Fermi level it is lowest (0.42) at +1.10 eV."]}, "run_times": {"this_property": ["Our DFT code, r²SCAN single point with density of states (4 atoms, 648 k-points, 4,692-point k-mesh for the density of states): 41 s on 4 vCPUs (AMD EPYC)."]}}